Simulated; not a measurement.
{"formula": "SrCuRuO5", "space_group": "C2/c", "property": "magnetic moments under pressure", "method": {"name": "r²SCAN, from cells of slightly less and more volume with the shape and atoms relaxed, at 0 K", "program": "dft", "known_error": "In our tests of r²SCAN on three strongly magnetic metals, the net moment's fall with pressure was within 12% of the measured one in two of them, but three times too small in YFe₂, and in 29 crystals whose d ln m/d ln V was 1 or more, another meta-GGA found no magnetic order in half, and typically differed by a factor of two in the rest."}, "notes": ["The remaining notes are on the crystal's structure and ground state.", "r²SCAN binds monovalent Cu in oxides too weakly against divalent Cu and the metal, by about 0.1 eV for each Cu atom in our test against measurement. So it makes Cu₂O unstable against CuO and Cu, though the real one is stable.", "Without a U, r²SCAN can turn an insulating oxide or halide with moments into a metal.", "r²SCAN can give a metal moments that are too large, or that the real one lacks, and can choose the wrong order."], "caution": "Some of these results are doubtful; see the notes after them.", "values": {"log_moment_slope_with_log_volume": 0.83, "hydrostatic_bulk_modulus_GPa": 89.7}, "structure": {"cell": {"a": 6.31, "b": 9.368, "c": 7.227, "beta": 109.31}, "sites": [["Sr", "4e", 0, 0.334, 0.25], ["Cu", "4e", 0, 0.6828, 0.25], ["Ru", "4a", 0, 0, 0], ["O", "4e", 0, 0.0666, 0.25], ["O", "8f", 0.0834, 0.1913, 0.5894], ["O", "8f", 0.1918, 0.4493, 0.9357]], "relaxed_in": "r²SCAN", "starting_structure": "a calculated one from the Alexandria database"}, "ground_state": {"method": "r²SCAN", "program": "dft", "energy_above_hull_meV_per_atom": 100, "magnetic_order": "ferrimagnetic"}, "notes_on_the_results": {"notes": ["With 2% less and more volume (steps of 0.02 in ln V), and the shape and atoms relaxed, in the same magnetic order, the pressure changes by +1.89 and −1.69 GPa, which is a bulk modulus of 89.7 GPa. Each 1% of volume changes a by 0.71%, b by 0.25% and c by 0.31%, and the angles too.", "The integral of the spin density's size, which is 0.32 μB per atom, changes by −1.80% when squeezed and by +1.50% when stretched, so d ln m/d ln V is 0.83. The net moment doesn't change.", "Its elastic constants didn't settle whether the structure is mechanically stable, and these results are for it with its symmetry kept.", "The remaining notes are on the crystal's structure and ground state.", "The ground state leaves out spin–orbit coupling, which is strong on Ru, and can change or remove the moments, and with them the order and any gap."]}, "run_times": {"this_property": ["r²SCAN relaxation in a fixed cell, 7 runs (16 atoms, 512 k-points, spin-polarised): from 55 s (3 steps) to 89 s (5 steps) on 16 vCPUs (AMD EPYC), summing to 8.3 min."]}}